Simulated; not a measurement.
{"formula": "CuC2N3", "space_group": "Cmcm", "property": "point defect", "of": {"defect": "interstitial Cu"}, "method": {"name": "r²SCAN+rVV10 supercell at one k-point, searched from several starting structures in PBEsol, corrected for its size, and set against HSE06's band edges", "program": "VASP 6.6.1, with our DFT code for the band edges and the permittivity, and pydefect 0.10.1 for the correction", "known_error": "This sort of defect wasn't checked systematically, but donors' levels deeper than 0.1 eV were 0.4 eV from measured ones on average, and anion vacancies' 0.6 eV; formation energies were 0.5 eV off for Schottky and Frenkel pairs, nearly all in halides, and a like calculation of neutral oxygen vacancies was 0.8 eV off."}, "notes": ["Charges from +3 to −3 were calculated, in a supercell of 108 atoms whose images lie 10.1 Å apart. There, at one mean-value k-point, away from Γ, VASP relaxed 20 defect structures with PBEsol, and then, with r²SCAN+rVV10, the best at each charge that the defect held. A relaxation stops, often at its first step in the second functional, once it is predicted to gain under 4 meV more in the first or 8 meV in the second, and that gain is counted. One that runs out of steps may have up to 50 meV left. The size correction (after Kumagai and Oba) uses a static permittivity of 4.1 to 8.4 by axis.", "Each charge's spin was chosen at a k-point that splits degenerate levels, and in PBEsol unless another came close there, so a higher one may be the true one. Only its likeliest places were calculated, so a lower one may have been missed. Only the nearest neighbours are listed, so longer bonds may be left out.", "The remaining notes are on the crystal's structure and ground state.", "The gap in r²SCAN+rVV10 is typically 20 to 30% too narrow, by our tests."], "caution": "Some of these results are doubtful; see the notes after them.", "structure": {"cell": {"a": 3.37, "b": 5.791, "c": 15.611}, "sites": [["Cu", "4a", 0, 0, 0], ["C", "8f", 0, 0.1842, 0.1767], ["N", "4c", 0, 0.2846, 0.25], ["N", "8f", 0, 0.1197, 0.1059]], "relaxed_in": "r²SCAN+rVV10", "starting_structure": "a calculated one from the Materials Cloud three-dimensional crystals database, as copied in the data set Massive Atomic Diversity"}, "values": {"stable_charges": null, "transition_levels": null, "formation_energy_with_fermi_level_at_valence_band_top_eV": null, "formation_energy_with_fermi_level_in_mid_gap_eV": null}, "ground_state": {"method": "r²SCAN+rVV10", "program": "our DFT code", "energy_above_hull_meV_per_atom": 346, "magnetic_order": "none"}, "notes_on_the_results": {"notes": ["The band edges are HSE06's, by our DFT code, 3.4 eV apart. Aligned by the mean electrostatic potential, HSE06's valence-band top lies 0.74 eV below r²SCAN+rVV10's, and its conduction-band bottom 0.36 eV above r²SCAN+rVV10's, whose gap is 2.30 eV with the supercell's settings. Unless it is said below, a deep level stays put while those edges move, so its depth changes by that edge's shift.", "The defect's levels aren't settled, since at a charge of −2 and −3 the whole cell rearranged. Started from the same rearrangement, the perfect supercell gains nothing that matters in PBEsol, so the rearrangement is the defect's own, and reaches too far for this cell.", "The study goes on without counting those runs of the defect, so none of the numbers below is settled. As the Fermi level rises through the gap, the defect's charge goes from +1 to −1. (+1/−1) lies 2.14 eV above the valence-band top and 1.26 eV below the conduction-band bottom. It takes more than one electron at once (negative U), and there the charge 0 lies 0.14 eV higher.", "At a charge of +1, it has 4 N at 1.94 to 2.23 Å, and one Cu atom has moved 1.2 Å away from it. At a charge of −1, it has 2 N at 1.84 to 1.92 Å, and 2 C atoms have moved 0.9 to 1.1 Å off their sites.", "Formation energy, not settled: 1.22 eV with the Fermi level in mid-gap (−0.49 eV at the valence-band top and 0.40 eV at the conduction-band bottom), with a chemical potential, counted from the element at 0 K, of 0.00 eV for Cu, in equilibrium with elemental Cu. By these energies the crystal can't form from N₂ at 1000 K and 1 bar (−1.03 eV for N), so, of the growths that its competing phases allow, the one that needs the least of that gas is taken, whether or not it is the best. Where the energy is below zero, the defect would form until it had moved the Fermi level. These energies put the crystal 322 meV per atom above its competing phases of other formulas, so it is taken as level with them, which narrows the chemical potentials' range or fixes them.", "At a charge of −1 the defect can capture a hole from the valence-band top, which frees 2.00 eV. Its luminescence isn't settled, since its levels aren't, so these numbers are only for information. The atoms then move, by 4.2 amu^½ Å in mass-weighted distance, and give 0.29 eV to phonons, so the emission peaks at 1.71 eV. Of that relaxation, 0.09 eV is the correction for the cell's size, mostly for the ions' polarisation beyond it. The motion and its forces are only those within the cell. By the forces that set off that motion, the phonons' mean energy is 80 meV, and so the Huang–Rhys factor is 3.6. That makes the band 0.36 eV wide at half its height in the cold, and 0.37 eV at 300 K. The two states' parabolas cross 2.5 eV up, which is the classical barrier to capture without light. Any error in HSE06's gap passes into these energies. This capture is at the level (0/−1), 2.00 eV above the valence-band top and 1.40 eV below the conduction-band bottom. That isn't among the levels above, since the state at a charge of 0 misses being stable by 0.14 eV where it comes nearest. In that state, with one unpaired electron and 69% of the atoms' spin on one N and three Cu, it has 2 N at 1.85 to 1.93 Å, and one Cu atom has moved 1.1 Å off its site.", "At a charge of −2 and −3 at least one starting structure didn't settle, or rearranged the whole cell, and is left out. Where Cu has a partly filled d or f shell, its levels are less sure, since r²SCAN misplaces such a shell.", "These further numbers aren't settled. States at a charge of −2 and −3 aren't counted, since the whole cell rearranged. If they are counted, then by r²SCAN+rVV10's own states, at +3, +2, +1, 0, −1, −2 and −3, (−1/−3) lies 0.03 eV below the conduction-band bottom, and the uncounted state at a charge of −2 misses being stable by 0.38 eV."]}, "run_times": {"this_property": ["Our DFT code, r²SCAN single point, 2 runs (12 atoms): 7 s (288 k-points) and 9 s (60 k-points) on 4 vCPUs.", "Our DFT code, r²SCAN single point with band energies, 3 runs (12 atoms): from 5 s (60 k-points, bands at 12 k-points) to 13 s (60 k-points, bands at 106 k-points) on 4 vCPUs (Intel Xeon 6975P-C), summing to 28 s.", "Our DFT code, HSE06 single point with band energies (12 atoms, 60 k-points, bands at 2 k-points): 10 min on 16 vCPUs (AMD EPYC).", "Our DFT code, r²SCAN DFPT Γ-point phonons, permittivity and Born charges with their ground state (12 atoms, 128 k-points, further k-points of its own for the field's response): 2.3 min on 4 vCPUs (Intel Xeon Platinum 8488C).", "pydefect, finite-size charge corrections, 32 runs: 2 to 8 s each on 4 vCPUs, summing to 1.7 min.", "Its runs, timed or not, include those on the perfect crystal, and any on an element, but not those behind its hull of competing phases."]}}